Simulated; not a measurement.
{"formula": "KAs4O6Br", "space_group": "P6/mmm", "property": "phonon spectrum", "method": {"name": "harmonic phonons by finite displacements in r²SCAN+rVV10", "program": "The DFT code for the forces and phonopy 4.13 for the interpolation, with our own scripts for the force constants and sums", "known_error": "In our tests of r²SCAN on insulators without moments, the highest optical frequency at Γ, without any longitudinal shift, was typically 1.3% from the measured one (91 crystals) and the entropy at 298 K 1.2% (62), with nine in ten within about 6 and 4%, but one soft polar mode was 30% too low."}, "notes": ["The force constants are from frozen waves at 4 distinct wavevectors, on a superlattice that is at least 10 Å across.", "The LO–TO splitting is from Born charges and ε∞ found by perturbation theory with r²SCAN.", "The sums over the modes are given whether or not the crystal survives to each temperature, and leave out anharmonicity and thermal expansion.", "An instability between the calculated wavevectors could be missed, as could a weak one to a uniform strain.", "The Debye temperature is that of a Debye spectrum with the same mean frequency, and can lie far from the usual one, which rests on the sound waves.", "The dispersion's lines are in the reciprocal axes of the conventional cell, and run from Γ up to the wave that doubles the primitive cell. A point with * is interpolated, which is least sure for the lowest branches, and can make a real mode imaginary. At ζ = 0 the longitudinal modes have their shift for that direction.", "The remaining notes are on the crystal's structure and ground state.", "The gap in r²SCAN+rVV10 is typically 20 to 30% too narrow, by our tests."], "caution": "Some of these results are doubtful; see the notes after them.", "values": {"has_imaginary_modes": false, "highest_frequency_cm-1": 811, "optical_frequencies_at_gamma_cm-1": [34, 34, 60, 77, 77, 77, 81, 87, 87, 94, 125, 172, 172, 181, 181, 224, 239, 303, 303, 304, 304, 534, 534, 550, 550, 574, 574, 576, 576, 643, 688, 799, 811], "frequencies_at_zone_boundary_cm-1": {"A": [17, 17, 27, 27, 49, 68, 76, 81, 81, 81, 84, 84, 92, 139, 174, 174, 179, 179, 229, 234, 303, 303, 305, 305, 535, 535, 550, 550, 574, 574, 576, 576, 686, 686, 801, 808], "M": [41, 46, 48, 64, 67, 72, 81, 82, 82, 111, 111, 125, 173, 183, 195, 200, 207, 215, 216, 217, 246, 249, 309, 325, 541, 555, 573, 579, 581, 598, 606, 627, 719, 741, 768, 795], "L": [43, 46, 48, 65, 66, 77, 81, 86, 87, 103, 112, 121, 177, 180, 197, 198, 209, 214, 215, 217, 245, 249, 316, 318, 540, 555, 578, 579, 580, 593, 612, 620, 728, 733, 775, 787]}, "dispersion_cm-1": {"(ζ, 0, 0)": {"ζ = 0": [0, 0, 0, 34, 34, 60, 77, 77, 81, 87, 87, 94, 95, 125, 172, 172, 181, 181, 224, 239, 303, 303, 304, 332, 534, 534, 550, 550, 574, 574, 576, 643, 688, 718, 799, 811], "ζ = 1/4*": [26, 36, 43, 54, 71, 77, 78, 82, 103, 107, 123, 135, 141, 142, 144, 159, 174, 184, 229, 239, 286, 287, 308, 327, 537, 550, 552, 569, 577, 579, 628, 647, 659, 731, 791, 804], "ζ = 1/2": [41, 46, 48, 64, 67, 72, 81, 82, 82, 111, 111, 125, 173, 183, 195, 200, 207, 215, 216, 217, 246, 249, 309, 325, 541, 555, 573, 579, 581, 598, 606, 627, 719, 741, 768, 795]}, "(ζ, ζ, 0)": {"ζ = 0": [0, 0, 0, 34, 34, 60, 77, 77, 81, 87, 87, 94, 95, 125, 172, 172, 181, 181, 224, 239, 303, 303, 304, 332, 534, 534, 550, 550, 574, 574, 576, 643, 688, 718, 799, 811], "ζ = 1/3*": [45, 68, 68, 70, 70, 79, 79, 93, 110, 110, 143, 145, 164, 164, 167, 167, 188, 202, 254, 254, 260, 260, 287, 298, 545, 565, 581, 585, 589, 589, 610, 610, 745, 745, 768, 768], "ζ = 1/2": [41, 46, 48, 64, 67, 72, 81, 82, 82, 111, 111, 125, 173, 183, 195, 200, 207, 215, 216, 217, 246, 249, 309, 325, 541, 555, 573, 579, 581, 598, 606, 627, 719, 741, 768, 795]}, "(0, 0, ζ)": {"ζ = 0": [0, 0, 0, 34, 34, 77, 77, 77, 81, 84, 87, 87, 94, 137, 172, 172, 181, 181, 224, 239, 303, 303, 304, 304, 534, 534, 550, 550, 574, 574, 576, 576, 684, 688, 799, 811], "ζ = 1/4*": [10, 10, 30, 32, 32, 76, 78, 79, 79, 81, 86, 86, 93, 138, 173, 173, 180, 180, 226, 237, 303, 303, 304, 304, 535, 535, 550, 550, 574, 574, 576, 576, 685, 687, 800, 810], "ζ = 1/2": [17, 17, 27, 27, 49, 68, 76, 81, 81, 81, 84, 84, 92, 139, 174, 174, 179, 179, 229, 234, 303, 303, 305, 305, 535, 535, 550, 550, 574, 574, 576, 576, 686, 686, 801, 808]}}, "density_of_states": {"bin_width_cm-1": 50, "percent_of_modes": [5, 20, 11, 12, 8, 6, 5, 0, 0, 0, 3, 13, 5, 2, 4, 5, 1]}, "mean_frequency_cm-1": 313, "mean_frequency_by_element_cm-1": {"K": 90, "As": 227, "O": 449, "Br": 67}, "debye_temperature_of_the_mean_frequency_K": 601, "widest_gap_cm-1": 202, "branch_groups": [{"branches": 24, "range_cm-1": [0, 332], "kinetic_energy_percent": {"As": 42, "O": 33, "Br": 12, "K": 12}}, {"branches": 12, "range_cm-1": [534, 811], "kinetic_energy_percent": {"O": 83, "As": 17}}], "zero_point_energy_meV_per_atom": 58.2, "vibrational_free_energy_meV_per_atom": {"50 K": 58, "100 K": 54, "200 K": 38, "298 K": 15, "600 K": -96, "1000 K": -297}, "vibrational_entropy_J_per_K_mol_atoms": {"50 K": 3.8, "100 K": 9.9, "200 K": 19.6, "298 K": 26.9, "600 K": 42.1, "1000 K": 54.3}, "isochoric_heat_capacity_J_per_K_mol_atoms": {"50 K": 6.3, "100 K": 11.4, "200 K": 16.7, "298 K": 19.8, "600 K": 23.3, "1000 K": 24.3}, "isochoric_specific_heat_at_298_K_J_per_g_K": 0.461, "mean_on_site_force_constant_N_per_m": {"K": 20, "As": 377, "O": 242, "Br": 24}, "rms_displacement_along_one_axis_at_298_K_Å": {"K": 0.171, "As": 0.107, "O": 0.13, "Br": 0.164}, "rms_displacement_along_one_axis_at_0_K_Å": {"K": 0.072, "As": 0.042, "O": 0.064, "Br": 0.059}, "rms_displacement_by_axis_at_298_K_Å": {"K": {"c": 0.176, "perpendicular to c": 0.169}, "As": {"c": 0.127, "perpendicular to c": 0.096}, "O": {"c": 0.142, "perpendicular to c": 0.123}, "Br": {"c": 0.204, "perpendicular to c": 0.141}}}, "structure": {"cell": {"a": 5.252, "c": 8.805}, "sites": [["K", "1a", 0, 0, 0], ["As", "4h", "1/3", "2/3", 0.2908], ["O", "6i", 0.5, 0, 0.1799], ["Br", "1b", 0, 0, 0.5]], "relaxed_in": "r²SCAN+rVV10", "starting_structure": "a measured one from the Crystallography Open Database"}, "ground_state": {"method": "r²SCAN+rVV10", "program": "dft", "energy_above_hull_meV_per_atom": 0, "magnetic_order": "none"}, "notes_on_the_results": {"notes": ["The optical frequencies at Γ are without the shift of the longitudinal modes, which takes none above the highest.", "The zone's boundary is listed only where a wave doubles the cell. The softest mode there has 61% of its kinetic energy on As, 20% on O and 18% on Br, and moves the atoms mostly perpendicular to c.", "The displacements are rough, since they rest on long waves that slide layers, chains or molecules past one another."]}, "run_times": {"this_property": ["r²SCAN+rVV10 single point (12 atoms, 144 k-points): 10 s on 4 vCPUs (AMD EPYC).", "r²SCAN+rVV10 single point, 24 runs: from 11 s (12 atoms, 144 k-points) to 28 s (24 atoms, 72 k-points) on 16 vCPUs (AMD EPYC), summing to 7.4 min.", "r²SCAN DFPT permittivity and Born charges with their ground state (12 atoms, 75 k-points, further k-points of its own for the field's response): 13 s on 16 vCPUs (AMD EPYC).", "phonopy, phonon spectrum and thermal properties from given force constants (12 atoms): 4 s on 4 vCPUs (Intel Xeon).", "phonopy, phonon density of states from given force constants (12 atoms): 2 s on 4 vCPUs (Intel Xeon).", "phonopy, phonon dispersion from given force constants (12 atoms): 1 s on 4 vCPUs (Intel Xeon).", "Together these used 2.1 vCPU-hours."]}}